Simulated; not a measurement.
{"formula": "Na2WS4", "space_group": "I-42m", "property": "effective masses", "method": {"name": "r²SCAN+rVV10 without spin–orbit coupling or phonons, as the bare bands' conductivity masses, averaged over each edge's carriers at 300 K", "program": "The DFT code and BoltzTraP2 26.3.1", "known_error": "In our tests against HSE06 with spin–orbit coupling, r²SCAN's mean masses were 8% off for the electrons of 12 semiconductors and 13% off for the holes of nine, which were mostly too light."}, "notes": ["A carrier's mass is the harmonic mean over directions.", "The distance to the next band is the least at one k-point, among the states within 0.1 eV of the edge.", "Spin–orbit coupling splits a degenerate valence top, and can make the holes' density-of-states mass lighter.", "Coordinates of k are in the reciprocal axes of the conventional cell.", "The remaining notes are on the crystal's structure and ground state.", "The gap in r²SCAN+rVV10 is typically 20 to 30% too narrow, by our tests."], "caution": "The crystal's structure or ground state is in some doubt; see the notes after the results.", "structure": {"cell": {"a": 6.972, "c": 7.337}, "sites": [["Na", "4c", 0, 0.5, 0], ["W", "2a", 0, 0, 0], ["S", "8i", 0.1818, 0.1818, 0.1737]], "relaxed_in": "r²SCAN+rVV10", "starting_structure": "a calculated one from the Alexandria database"}, "values": {"electron_mass_mₑ": 0.79, "electron_masses_by_direction_mₑ": {"in the ab plane": 0.95, "along c": 0.58}, "electron_density_of_states_mass_mₑ": 0.77, "effective_density_of_conduction_states_at_300_K_per_cm3": 1.7e+19, "conduction_bottom_at": "zone-boundary point k = (0, 0, 1)", "distance_to_the_next_conduction_band_eV": 0.27, "hole_mass_mₑ": 1.1, "hole_masses_by_direction_mₑ": {"in the ab plane": 1.1, "along c": 1.0}, "hole_density_of_states_mass_mₑ": 1.7, "effective_density_of_valence_states_at_300_K_per_cm3": 5.4e+19, "valence_top_at": "zone-boundary point k = (0, 0, 1)", "distance_to_the_next_valence_band_eV": 0.0}, "ground_state": {"method": "r²SCAN+rVV10", "program": "dft", "energy_above_hull_meV_per_atom": 37, "magnetic_order": "none"}, "notes_on_the_results": {"notes": ["Two bands meet at the valence top, to within 5 meV.", "The remaining notes are on the crystal's structure and ground state.", "The crystal's strongest bonds, judged by their lengths, formed layers before its relaxation, and now form a three-dimensional network.", "Another structure of this formula, one from our own calculations in space group P-42_1c, lies 20 meV per atom below the crystal."]}, "run_times": {"this_property": ["r²SCAN+rVV10 single point with band energies (7 atoms, 75 k-points, bands at 40 k-points): 14 s on 4 vCPUs (Intel Xeon).", "r²SCAN+rVV10 single point with band energies, 4 runs (7 atoms, 75 k-points): from 6 s (bands at 160 k-points) to 16 s (bands at 320 k-points) on 16 vCPUs (Intel Xeon), summing to 40 s.", "BoltzTraP2, band interpolation and Boltzmann transport (7 atoms, 5 bands, 316 irreducible k-points): 5 s on 4 vCPUs (AMD EPYC).", "Together these used 12 vCPU-minutes."]}}